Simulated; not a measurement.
{"formula": "Nb2Ni3Ir3", "space_group": "Pmmm", "property": "plasma frequency and Fermi velocity", "method": {"name": "r²SCAN", "program": "The DFT code and BoltzTraP2 26.3.1", "known_error": "In our tests on 28 metals, its plasma frequencies missed the measured ones by 13% in the median and were mostly too high, most of all in the magnets Fe and FeSn, at 1.7 and 2.6 times the measured."}, "notes": ["BoltzTraP2 interpolated the bands from 2119 irreducible k-points. The sums over the Fermi surface are at 300 K, without spin–orbit coupling. The plasma frequency is Drude's, unscreened. All electrons are taken to have one mean free path λ, which isn't calculated. Correlations that make electrons heavier are left out."], "values": {"plasma_frequency_eV": 3.59, "rms_fermi_velocity_1e5_m_per_s": 4.11, "resistivity_times_mean_free_path_1e-16_ohm_m2": 18.6, "lowest_plasma_frequency_eV": 3.41, "highest_plasma_frequency_eV": 3.7, "resistivity_times_mean_free_path_along_best_axis_1e-16_ohm_m2": 17.2, "resistivity_times_mean_free_path_along_worst_axis_1e-16_ohm_m2": 20.5}, "structure": {"cell": {"a": 3.717, "b": 3.822, "c": 7.638}, "sites": [["Nb", "2q", 0, 0, 0.2452], ["Ni", "1b", 0.5, 0, 0], ["Ni", "1e", 0, 0.5, 0], ["Ni", "1g", 0, 0.5, 0.5], ["Ir", "1d", 0.5, 0, 0.5], ["Ir", "2t", 0.5, 0.5, 0.2415]], "relaxed_in": "r²SCAN", "starting_structure": "a calculated one from the Alexandria database"}, "ground_state": {"method": "r²SCAN", "program": "dft", "energy_above_hull_meV_per_atom": 46, "magnetic_order": "none"}, "notes_on_the_results": {"notes": ["The plasma frequency is 3.70 eV along b, 3.65 along a and 3.41 along c, with a root mean square of 3.59. On their own k-mesh, these sums have 0.40 states per eV and atom at the Fermi level.", "The resistivity times λ is 17.2 × 10⁻¹⁶ Ω m² along b, 18.5 along a and 20.5 along c, with a harmonic mean of 18.6."]}, "run_times": {"this_property": ["r²SCAN single point with band energies (8 atoms, 432 k-points, bands at 125 k-points): 21 s on 4 vCPUs (AMD EPYC).", "r²SCAN single point with band energies, 7 runs (8 atoms, 432 k-points): from 9 s (bands at 322 k-points) to 17 s (bands at 1,060 k-points) on 16 vCPUs (AMD EPYC), summing to 93 s.", "BoltzTraP2, band interpolation and Boltzmann transport, 4 runs (8 atoms, 9 bands): from 8 s (125 irreducible k-points) to 42 s (2,119 irreducible k-points) on 4 vCPUs (AMD EPYC), summing to 75 s.", "Together these used 31 vCPU-minutes."]}}